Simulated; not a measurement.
{"material": "amorphous B₀.₆Al₀.₄O₁.₅ on Si", "family": "amorphous insulators on silicon, germanium and other cubic channels", "design": {"channel": "Si", "host": "B", "guest": "Al", "share": 0.4, "nitrogen": 0}, "what": "one cell of amorphous B₀.₆Al₀.₄O₁.₅", "formula": "Al20B30O75", "method": "Quenched from the melt with the learned potential PET-MAD, which also gave the vibrations, and relaxed with its cell in r²SCAN (our DFT code). The gap with vibrations is from one snapshot, so its difference from the gap at rest is noisy. A gap is at Γ. It passes over one filled level for every 20 anions, and up to as many empty ones that are spread over fewer than ten atoms. The optical permittivity is from r²SCAN in VASP.", "check_against_measurements": {"summary": "This method failed its check, against internal photoemission from one group on 12 channels and photoemission from seven groups on silicon. Between channels, a change in the insulator's conduction edge over the channel's valence edge was 0.68 eV off (root mean square), where 0.5 was allowed and predicting no change gives 0.70. A change of insulator was 0.69 eV off for electrons, against 0.64, and 0.87 for holes, against 0.92. Without silica, both were about twice as far off as predicting no change. Against internal photoemission, the conduction edges of insulators other than silica lay 0.5 eV too low on silicon, on average, and 0.5 eV too high on germanium. Barriers for holes were 0.7 eV too high on average, and Al₂O₃'s and HfO₂'s on silicon 0.9 to 2.3 eV too high. Nine of the alloy channels weren't compared, SiGe among them. The channel's gap, which the barrier for electrons subtracts, is unchecked, as are the density, the permittivity and the bonds.", "properties": {}}, "caveats": ["By our own rule, a cell is partly crystallised if its cations' strongest Bragg peak is over half a perfect crystal's. Glassy ones have 0.15 to 0.4 of it, and some lie between.", "The hybrid's gaps of these glasses can miss those of real films by about 2 eV either way. Silica's is 9.9 eV against a measured 8.9 (Afanas'ev and Stesmans, 2000)."], "quench_ps": 13.8, "partly_crystallised": false, "density_g_cm3": 2.204, "optical_permittivity_zz": 2.25, "gap_ev": {"r2scan": 5.573, "hse06": 6.701, "dielectric_dependent_pbe0": 9.454, "dielectric_dependent_pbe0_with_vibrations": 9.19}, "cations": {"Al": {"anions_around": 4.35, "median_bond_angstrom": 1.805}, "B": {"anions_around": 3.1, "median_bond_angstrom": 1.374}}, "largest_force_left_ev_angstrom": 0.042, "structure_from_learned_potential": {"lattice_angstrom": [[11.673, 0.0, 0.0], [0.0, 11.673, 0.0], [0.0, 0.0, 11.673]], "sites_fractional": [["Al", 0.9545, 0.1112, 0.6493], ["O", 0.2287, 0.1945, 0.5134], ["O", 0.825, 0.7641, 0.3372], ["O", 0.7546, 0.4051, 0.6188], ["B", 0.6909, 0.1722, 0.1049], ["Al", 0.8612, 0.9007, 0.8133], ["O", 0.3289, 0.2855, 0.7055], ["B", 0.7958, 0.8748, 0.299], ["B", 0.8704, 0.2641, 0.0503], ["B", 0.9066, 0.0436, 0.4178], ["B", 0.4241, 0.516, 0.1067], ["O", 0.9143, 0.2467, 0.1588], ["O", 0.6362, 0.0942, 0.7218], ["O", 0.1297, 0.3907, 0.5291], ["O", 0.369, 0.7324, 0.7772], ["Al", 0.6124, 0.9545, 0.2115], ["B", 0.427, 0.7548, 0.3562], ["O", 0.2179, 0.1121, 0.8237], ["Al", 0.0738, 0.9932, 0.1198], ["B", 0.628, 0.3881, 0.8721], ["O", 0.1518, 0.3329, 0.1322], ["B", 0.8319, 0.3328, 0.6606], ["O", 0.934, 0.3134, 0.9674], ["O", 0.3105, 0.766, 0.3677], ["O", 0.9163, 0.0067, 0.0939], ["O", 0.1073, 0.8721, 0.2152], ["O", 0.3085, 0.4613, 0.1428], ["B", 0.3998, 0.9389, 0.5489], ["O", 0.3634, 0.2883, 0.9219], ["O", 0.6159, 0.3499, 0.4769], ["B", 0.1266, 0.4531, 0.8784], ["O", 0.4103, 0.2547, 0.1777], ["O", 0.8707, 0.6678, 0.9433], ["B", 0.0391, 0.7768, 0.1785], ["O", 0.1703, 0.4742, 0.9876], ["O", 0.6685, 0.7677, 0.5597], ["O", 0.4461, 0.7654, 0.9598], ["O", 0.1389, 0.9623, 0.993], ["O", 0.6839, 0.9131, 0.3455], ["Al", 0.1302, 0.9382, 0.8473], ["B", 0.3021, 0.1153, 0.4787], ["O", 0.4969, 0.0681, 0.2415], ["O", 0.5837, 0.2967, 0.9068], ["B", 0.1248, 0.1276, 0.7603], ["Al", 0.5812, 0.8376, 0.9465], ["B", 0.8566, 0.8983, 0.0874], ["B", 0.5149, 0.1968, 0.2186], ["Al", 0.4769, 0.2969, 0.0269], ["Al", 0.4519, 0.77, 0.123], ["B", 0.2222, 0.7342, 0.0476], ["O", 0.8361, 0.038, 0.7317], ["O", 0.5767, 0.199, 0.1027], ["O", 0.2552, 0.7013, 0.9413], ["O", 0.368, 0.1343, 0.382], ["O", 0.459, 0.0805, 0.8212], ["O", 0.8855, 0.2475, 0.5894], ["Al", 0.6046, 0.6385, 0.4989], ["O", 0.4443, 0.5029, 0.8019], ["O", 0.292, 0.786, 0.1252], ["B", 0.6908, 0.7591, 0.6822], ["Al", 0.352, 0.3664, 0.2678], ["O", 0.4956, 0.9467, 0.4847], ["O", 0.0114, 0.4523, 0.8496], ["O", 0.4441, 0.6215, 0.1378], ["O", 0.2337, 0.8823, 0.7594], ["Al", 0.3447, 0.4, 0.8102], ["Al", 0.8819, 0.0953, 0.2188], ["O", 0.6062, 0.9416, 0.8465], ["Al", 0.6369, 0.9061, 0.4901], ["B", 0.3258, 0.8264, 0.7192], ["O", 0.77, 0.8816, 0.1737], ["O", 0.3917, 0.8526, 0.6268], ["O", 0.7838, 0.8103, 0.7271], ["O", 0.8645, 0.3278, 0.7746], ["B", 0.2074, 0.4214, 0.0848], ["O", 0.4674, 0.4122, 0.3486], ["B", 0.5527, 0.3388, 0.3777], ["O", 0.5852, 0.5219, 0.5981], ["B", 0.7273, 0.0419, 0.6711], ["Al", 0.0612, 0.2563, 0.2175], ["O", 0.5547, 0.889, 0.0865], ["B", 0.9035, 0.6827, 0.3108], ["B", 0.7807, 0.7373, 0.9573], ["O", 0.7138, 0.5379, 0.4524], ["O", 0.8753, 0.1499, 0.3702], ["B", 0.3586, 0.7302, 0.8915], ["O", 0.6723, 0.4774, 0.8306], ["Al", 0.2005, 0.2943, 0.6198], ["Al", 0.3519, 0.1783, 0.8144], ["O", 0.7245, 0.9996, 0.5654], ["Al", 0.2544, 0.852, 0.2612], ["O", 0.8868, 0.9648, 0.3274], ["Al", 0.9934, 0.7474, 0.9674], ["O", 0.0448, 0.3028, 0.3649], ["O", 0.7246, 0.0914, 0.1815], ["O", 0.5787, 0.2466, 0.3073], ["O", 0.2309, 0.3738, 0.3488], ["B", 0.1425, 0.3577, 0.4184], ["O", 0.3059, 0.9888, 0.2565], ["O", 0.4786, 0.8154, 0.2657], ["B", 0.8083, 0.5009, 0.3896], ["O", 0.1075, 0.7128, 0.0704], ["O", 0.6707, 0.719, 0.965], ["O", 0.8284, 0.3887, 0.3875], ["O", 0.3117, 0.0161, 0.5412], ["B", 0.3878, 0.0571, 0.2962], ["O", 0.4946, 0.4412, 0.0585], ["O", 0.0599, 0.1073, 0.2166], ["O", 0.959, 0.0357, 0.5185], ["Al", 0.909, 0.281, 0.4373], ["O", 0.7619, 0.2274, 0.0302], ["O", 0.8816, 0.5708, 0.3342], ["Al", 0.5682, 0.5567, 0.7469], ["O", 0.003, 0.8434, 0.8497], ["O", 0.0865, 0.2156, 0.6936], ["O", 0.4927, 0.6884, 0.424], ["O", 0.0475, 0.0382, 0.7569], ["B", 0.5645, 0.0395, 0.7993], ["O", 0.9475, 0.812, 0.0998], ["B", 0.6632, 0.4383, 0.5401], ["B", 0.9333, 0.3668, 0.8615], ["O", 0.6147, 0.6974, 0.7415], ["O", 0.8113, 0.8699, 0.9653], ["O", 0.2006, 0.4366, 0.7926], ["O", 0.0081, 0.6995, 0.2607]]}, "structure_after_r2scan": {"lattice_angstrom": [[11.883, -0.18, -0.262], [-0.18, 11.739, -0.181], [-0.262, -0.181, 11.159]], "sites_fractional": [["Al", 0.957, 0.1211, 0.6635], ["O", 0.2266, 0.1961, 0.5119], ["O", 0.7947, 0.7634, 0.3383], ["O", 0.7659, 0.4224, 0.6273], ["B", 0.7072, 0.2006, 0.116], ["Al", 0.8649, 0.9022, 0.8161], ["O", 0.3536, 0.2827, 0.6991], ["B", 0.7811, 0.8803, 0.2993], ["B", 0.8769, 0.3086, 0.072], ["B", 0.9026, 0.0428, 0.4251], ["B", 0.4229, 0.5028, 0.1179], ["O", 0.9373, 0.26, 0.1634], ["O", 0.652, 0.1066, 0.7519], ["O", 0.1709, 0.4022, 0.525], ["O", 0.3445, 0.713, 0.7382], ["Al", 0.5754, 0.9236, 0.2108], ["B", 0.4244, 0.7431, 0.3408], ["O", 0.2361, 0.1135, 0.8134], ["Al", 0.0802, 0.9984, 0.1252], ["B", 0.6355, 0.4022, 0.8813], ["O", 0.1543, 0.3125, 0.0994], ["B", 0.8348, 0.3442, 0.6715], ["O", 0.9314, 0.3763, 0.995], ["O", 0.3117, 0.7555, 0.3489], ["O", 0.9248, 0.0003, 0.0995], ["O", 0.1071, 0.8732, 0.2213], ["O", 0.3164, 0.4357, 0.1479], ["B", 0.3906, 0.9432, 0.5392], ["O", 0.3758, 0.2922, 0.925], ["O", 0.6169, 0.3484, 0.4972], ["B", 0.1456, 0.44, 0.8589], ["O", 0.4192, 0.2384, 0.1713], ["O", 0.8615, 0.6668, 0.9375], ["B", 0.0132, 0.8009, 0.2181], ["O", 0.2044, 0.4576, 0.9682], ["O", 0.6501, 0.7733, 0.5597], ["O", 0.4413, 0.7361, 0.9282], ["O", 0.1464, 0.9713, 0.9979], ["O", 0.6706, 0.9177, 0.3428], ["Al", 0.1296, 0.934, 0.8479], ["B", 0.295, 0.1196, 0.469], ["O", 0.4946, 0.059, 0.2376], ["O", 0.5898, 0.3099, 0.9085], ["B", 0.1369, 0.1287, 0.7602], ["Al", 0.573, 0.8157, 0.9157], ["B", 0.8527, 0.8978, 0.0908], ["B", 0.5228, 0.1866, 0.2194], ["Al", 0.4911, 0.2972, 0.0334], ["Al", 0.4391, 0.7554, 0.0942], ["B", 0.2147, 0.7113, 0.0171], ["O", 0.8426, 0.0433, 0.7479], ["O", 0.5896, 0.2014, 0.1086], ["O", 0.2529, 0.6679, 0.9128], ["O", 0.357, 0.1403, 0.3668], ["O", 0.4715, 0.0854, 0.834], ["O", 0.8848, 0.2585, 0.5991], ["Al", 0.6022, 0.6369, 0.4902], ["O", 0.4446, 0.5147, 0.8094], ["O", 0.2852, 0.7783, 0.0964], ["B", 0.679, 0.7702, 0.6858], ["Al", 0.3507, 0.3327, 0.2707], ["O", 0.4872, 0.9505, 0.479], ["O", 0.0324, 0.4464, 0.8356], ["O", 0.4235, 0.6139, 0.1324], ["O", 0.2285, 0.8735, 0.7601], ["Al", 0.3588, 0.3981, 0.8106], ["Al", 0.8993, 0.1112, 0.2132], ["O", 0.5986, 0.9329, 0.8305], ["Al", 0.6264, 0.9143, 0.4927], ["B", 0.3101, 0.8194, 0.7034], ["O", 0.7634, 0.8868, 0.1698], ["O", 0.3773, 0.858, 0.6164], ["O", 0.7795, 0.8113, 0.7266], ["O", 0.862, 0.3406, 0.793], ["B", 0.2211, 0.3994, 0.0709], ["O", 0.4533, 0.3849, 0.3731], ["B", 0.5474, 0.3249, 0.3972], ["O", 0.5943, 0.5335, 0.6058], ["B", 0.731, 0.0503, 0.6908], ["Al", 0.0871, 0.2641, 0.2252], ["O", 0.5381, 0.874, 0.0634], ["B", 0.8817, 0.6937, 0.3296], ["B", 0.7761, 0.7352, 0.9573], ["O", 0.7069, 0.5352, 0.4481], ["O", 0.8827, 0.1489, 0.3737], ["B", 0.3489, 0.6987, 0.8578], ["O", 0.6724, 0.4956, 0.8429], ["Al", 0.2137, 0.302, 0.629], ["Al", 0.3683, 0.179, 0.812], ["O", 0.7137, 0.005, 0.5806], ["Al", 0.2547, 0.8415, 0.2403], ["O", 0.8782, 0.9573, 0.339], ["Al", 0.9864, 0.7432, 0.9699], ["O", 0.0379, 0.3119, 0.3801], ["O", 0.754, 0.1173, 0.1741], ["O", 0.5782, 0.2359, 0.3229], ["O", 0.2123, 0.3282, 0.3207], ["B", 0.1473, 0.3488, 0.4203], ["O", 0.307, 0.9787, 0.2441], ["O", 0.4747, 0.8091, 0.2503], ["B", 0.8015, 0.5013, 0.3875], ["O", 0.1057, 0.6925, 0.0381], ["O", 0.6694, 0.7167, 0.9728], ["O", 0.8229, 0.3906, 0.3833], ["O", 0.3058, 0.0186, 0.5261], ["B", 0.3845, 0.0549, 0.2851], ["O", 0.5071, 0.4379, 0.0867], ["O", 0.0668, 0.1138, 0.2257], ["O", 0.9524, 0.0372, 0.5332], ["Al", 0.9031, 0.2863, 0.439], ["O", 0.7637, 0.2871, 0.0595], ["O", 0.8729, 0.5786, 0.3405], ["Al", 0.5673, 0.5699, 0.7579], ["O", 0.0002, 0.8443, 0.8525], ["O", 0.0941, 0.2166, 0.6945], ["O", 0.4901, 0.674, 0.4048], ["O", 0.0547, 0.0433, 0.766], ["B", 0.5709, 0.0416, 0.8081], ["O", 0.9409, 0.8041, 0.1154], ["B", 0.6688, 0.4454, 0.55], ["B", 0.9395, 0.3898, 0.8753], ["O", 0.6002, 0.7182, 0.7545], ["O", 0.8131, 0.8662, 0.9645], ["O", 0.213, 0.4146, 0.7667], ["O", 0.9902, 0.7338, 0.3079]]}, "run_times": ["r²SCAN and HSE06 on the channel's crystal in our DFT code (8 atoms): 26 s on 16 vCPUs (Intel Xeon).", "melt, quench and vibrations of the glass with PET-MAD, 6 runs (125 atoms): 2,730 to 4,845 s each on 4 vCPUs (AMD EPYC).", "r²SCAN relaxation of the glass in our DFT code, 6 runs (125 atoms): 120 to 436 s each on 16 vCPUs (AMD EPYC, Intel Xeon).", "levels of the glass in our DFT code, once with HSE06 and twice with dielectric-dependent PBE0, 6 runs (125 atoms): 251 to 324 s each on 16 vCPUs (AMD EPYC, Intel Xeon).", "melt and quench of the insulator on the channel with PET-MAD, 10 runs (249 atoms): 759 to 1,491 s each on 16 vCPUs (AMD EPYC, Intel Xeon).", "r²SCAN relaxation of the stack in our DFT code, 10 runs (249 atoms): 103 to 254 s each on 16 vCPUs (AMD EPYC, Intel Xeon)."]}